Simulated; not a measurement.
{"formula": "Sc6MgCo2", "space_group": "Immm", "property": "magnetic ground state among collinear orders", "method": {"name": "r²SCAN", "program": "dft", "known_error": "On metals of V to Ni other than oxides and halides in our tests, it told rightly whether a magnet has a net moment or is an antiferromagnet in 82 of 96, made strong magnets' net moments 14% too large on average, and gave moments to 13 of 22 that have no magnetic order. Its competing phases and elements may have used any of our builds. Put on one zero, their energies agreed within 0.13 meV per atom in nine of ten, but about one magnetic run in fifty ended in another state."}, "notes": ["The moments are spins alone, and a site's is that within a sphere whose radius is about 0.4 of its atom's shortest bond.", "A label such as Sc2 counts that element's sites, in the structure's order.", "r²SCAN puts the magnetic metals Cr, Fe and Co too low in energy beside many of their compounds, so one that has been made can seem unstable, most of all where that element is among its competing phases.", "Plain r²SCAN's moments in the antiferromagnetic metals that we tested were about right where the measured ones are large, but 1 to 2 μB too high where those are about 2 μB or less. Plain r²SCAN also gives moments, small or large, to many metals that have no magnetic order."], "caution": "Some of these results are doubtful; see the notes after them.", "values": {"magnetic_order": "antiferromagnetic", "kind_of_order_is_decided_in_this_method": false, "net_moment_μB_per_formula_unit": 0.0, "site_moments_μB": {"Sc2": [0.03, -0.03], "Sc3": [0.03, -0.03], "Mg2": [0.04, -0.04], "Co1": [0.12, -0.12], "Co2": [0.36, -0.36]}, "list_of_orders": [{"order": "the ground state's order (spins opposed in none of the Co2–Co2 pairs at 2.19 Å, all at 6.77 Å and none at 7.05 Å)", "energy_meV_per_magnetic_atom": -1.0}, {"order": "parallel spins", "energy_meV_per_magnetic_atom": 0}, {"order": "spins opposed in none of the Co2–Co2 pairs at 2.19 Å, half at 6.77 Å and all at 7.05 Å", "energy_meV_per_magnetic_atom": 0.5}, {"order": "spins opposed in all of the Co2–Co2 pairs at 2.19 Å, all at 6.77 Å and all at 7.05 Å (0.2 μB on Co)", "energy_meV_per_magnetic_atom": 1.1}]}, "structure": {"cell": {"a": 8.718, "b": 9.149, "c": 9.239}, "sites": [["Sc", "8l", 0, 0.2144, 0.2354], ["Sc", "8m", 0.3095, 0, 0.3212], ["Sc", "8n", 0.2857, 0.1871, 0], ["Mg", "2a", 0, 0, 0], ["Mg", "2c", 0.5, 0.5, 0], ["Co", "4g", 0, 0.3404, 0], ["Co", "4j", 0.5, 0, 0.1183]], "relaxed_in": "r²SCAN", "starting_structure": "a calculated one from the Alexandria database"}, "ground_state": {"method": "r²SCAN", "program": "dft", "energy_above_hull_meV_per_atom": 76}, "notes_on_the_results": {"notes": ["By their coarse meshes of k-points, the list's energies can be several meV off.", "The magnetic order is undecided, since the lowest states are too close to rank with confidence. The values are for one of them. Spins are parallel out to 2.19 Å, and opposed in all of the Co2–Co2 pairs at 6.77 Å and in none at 7.05 Å. The spins form alternating (010) layers, 4.6 Å apart. DFT often gives a metal weak moments that the real one lacks, so this one's may not be real.", "This is the lowest state found from nine collinear starts. The list's distances and energies, per magnetic atom, are from rougher runs with fewer k-points, on the structure relaxed from parallel spins. With the full k-points, and relaxed only where that promised a gain, this state lies 0.9 meV per magnetic atom below parallel spins. Relaxing this order promised next to no gain, so its structure is the one to which the parallel start relaxed. The list leaves out further states, from +1.2 up. The atoms that count as magnetic here are half of the Co."]}}